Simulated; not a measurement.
{"formula": "HfW2O8", "space_group": "P2_13", "property": "point defect", "of": {"defect": "N on O's site", "site": ["O", "12b", 0.038, 0.8069, 0.8178]}, "method": {"name": "HSE06 supercell at one k-point, with the atoms held where r²SCAN left them after a search in PBEsol, and corrected for its size", "program": "VASP 6.6.1, with our DFT code for the band gap and the permittivities, and pydefect 0.10.1 for the correction"}, "notes": ["In such a compound of W, HSE06's gap may be too wide as well as too narrow, and the levels' depths err with it.", "The remaining notes are on the crystal's structure and ground state.", "In a wide-gap oxide of Ti, V, Nb, Ta, Mo or W, the gap in r²SCAN is typically 0 to 15% below the measured edge of absorption, by our tests."], "caution": "Some of these results are doubtful; see the notes after them.", "values": {"host_band_gap_eV": 5.44, "stable_charges": null, "transition_levels": [{"charges": "+3/+2", "above_valence_band_eV": 2.14, "below_conduction_band_eV": 3.3}, {"charges": "+2/-1", "above_valence_band_eV": null, "below_conduction_band_eV": null}]}, "structure": {"cell": {"a": 9.171}, "sites": [["Hf", "4a", 0.2515, 0.2515, 0.2515], ["W", "4a", 0.5913, 0.5913, 0.5913], ["W", "4a", 0.8509, 0.8509, 0.8509], ["O", "4a", 0.4834, 0.4834, 0.4834], ["O", "4a", 0.7418, 0.7418, 0.7418], ["O", "12b", 0.038, 0.8069, 0.8178], ["O", "12b", 0.0446, 0.3028, 0.188]], "relaxed_in": "r²SCAN", "starting_structure": "a calculated one from the Materials Project"}, "ground_state": {"method": "r²SCAN", "program": "our DFT code", "energy_above_hull_meV_per_atom": 40, "magnetic_order": "none"}, "notes_on_the_results": {"notes": ["Charges from +3 to −1 were calculated, in a supercell of 88 atoms whose images lie 13.0 Å apart. There, at one mean-value k-point, away from Γ, VASP relaxed 21 defect structures with PBEsol, and then, with r²SCAN, the best at each charge that the defect held. A relaxation stops, often at its first step in the second functional, once it is predicted to gain under 4 meV more in the first or 8 meV in the second, and that gain is counted. One that runs out of steps may have up to 50 meV left. The size correction (after Kumagai and Oba) uses a static permittivity of 10.3. Of three sites it is on the one that is lowest at a charge of −1, by 0.31 and 0.61 eV in PBEsol. Its other charges were started only there, and on another site its levels may differ. Of the four sites that O has, only three were calculated.", "VASP then ran HSE06 on five of the defect's structures and on the perfect cell, with the atoms held. Those are the states that were stable in r²SCAN or might become so, and the hybrid hasn't tested any other charge. The valence-band top is the perfect cell's highest level, moved by r²SCAN's step from its k-point to the true top, and the gap of 5.4 eV is HSE06's by our DFT code. These values leave out spin–orbit coupling, which narrows the ground state's gap by 0.07 eV.", "The study in r²SCAN has these doubts. The closed shell at a charge of +1 came out unstable beside a stable open one, from whose structure it wasn't started. So a lower form or spin of it may have been missed, and its energy and levels aren't settled. The hybrid ran only on its structures, so a level beside a charge of +1 isn't settled here either.", "As the Fermi level rises through the gap, the defect's charge seems to go from +3 to +2, then −1. (+3/+2) lies 2.14 eV above the valence-band top and 3.30 eV below the conduction-band bottom. (+2/−1) isn't settled, and came out 2.19 eV above the valence-band top and 3.25 eV below the conduction-band bottom. It takes more than one electron at once (negative U), and there the charge +1 lies 0.42 eV higher and 0 lies 0.07 eV higher.", "Counting from the valence-band top, the study from r²SCAN's energies, in the same gap, has (+3/+2) at 1.98 eV; (+2/0) at 2.12 eV; (0/−1) at 2.13 eV. Not all of that study's levels are settled.", "At a charge of −1, it has 1 W at 1.77 Å and 1 Hf at 2.05 Å, where O had 1 W at 1.79 Å and 1 Hf at 2.09 Å. At a charge of +2, with one unpaired electron and 75% of the atoms' spin on one N and one O, it has 1 O at 1.31 Å, where O had 1 W at 1.79 Å and 1 Hf at 2.09 Å (of which 1 Hf is now 2.31 Å away and 1 W is now 2.01 Å away), and lies 0.4 Å off the site, and 2 O atoms have moved 2.1 to 2.3 Å towards the defect's site. At a charge of +3, it has 1 O at 1.22 Å, where O had 1 W at 1.79 Å and 1 Hf at 2.09 Å (of which 1 Hf is now 2.47 Å away and 1 W is now 2.27 Å away), and lies 0.5 Å off the site, and 2 O atoms have moved 2.3 Å towards the defect's site.", "At a charge of +2, HSE06 leaves a force of 0.8 eV/Å, net of any in the perfect cell, on an atom, so that state might gain up to some tenths of an eV by relaxing.", "No charge more positive than +3 was calculated, though it may reach one, so a level may be missing. Only the nearest neighbours are listed, so longer bonds may be left out."], "on_the_method": {"known_error": "Only two deep acceptors' levels were checked, which were 0.06 and 0.13 eV deeper than measured."}}, "run_times": {"this_property": ["Our DFT code, HSE06 single point with band energies (44 atoms, 2×2×2 k-mesh, bands at 1 k-point): 3.5 min on 16 vCPUs (AMD EPYC).", "Our DFT code, r²SCAN single point with band energies (44 atoms, 32 k-points, bands at 4 k-points): 16 s on 16 vCPUs (AMD EPYC).", "Our DFT code, r²SCAN DFPT Γ-point phonons, permittivity and Born charges with their ground state (44 atoms, 3×3×3 k-mesh, further k-points of its own for the field's response): 4.9 min on 16 vCPUs (AMD EPYC).", "pydefect, finite-size charge corrections, 26 runs: 2 to 3 s each on 4 vCPUs, summing to 55 s.", "Its runs, timed or not, include those on the perfect crystal, and the semilocal search for the defect's structures."]}}